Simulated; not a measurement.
{"formula": "K2CrF6", "space_group": "P6_3mc", "property": "orbital make-up of the electronic states", "method": {"name": "r²SCAN+U (U = 1 eV on Cr), with Löwdin's projections of the states", "program": "our DFT code", "known_error": "In our tests on eleven compounds of Cr to Ni, VASP's U, which acts on other orbitals than our DFT code's, gave the d states 1 to 9 points more of the valence edge, in one made the lowest empty state another band's, and moved the d states' centre up by up to 0.4 eV and the anion's p down by up to 0.6 in the five where those were compared, while another choice of orbitals often changes a share by 10 to 60% of itself."}, "notes": ["Our DFT code projects the states on free atoms' orbitals, made orthogonal by Löwdin's method, and our own script averages over energy, so counts and shares are approximate.", "A shell's centre is the mean energy of the middle 80% of its filled states, over all its element's atoms, and its marks are the means around their 10% and 90% points. Its count includes its share of the bonds, so a formally empty shell has one too.", "What a shell has below the lowest energy that is counted, as in the 2s bands of N, O and F, is left out, so its count can be short.", "Energies are from the valence-band top, and states are counted down to −12 eV, or −17 for K 3p. A shell may have gaps between its marks, so its centre is a mean and needn't be a level. Weight in a distant band can pull a mark far out, and the centre too.", "The U lowers the filled states of the shell that it acts on and raises the empty ones, so these figures depend on its size.", "The shares of the highest filled and the lowest empty state are means over any states that are degenerate with them. Those within 0.3 eV can differ, since a flatter band nearby can outweigh that state.", "The rest of the states lies in shells that aren't named, such as most elements' outer s, or in no orbital, as between the atoms. Most metals' empty p shells aren't projected on, so their neighbours' counts and shares take in part of that weight.", "The remaining notes are on the crystal's structure and ground state.", "In our tests on five chlorides and bromides, the gap in r²SCAN with a U was up to 1.5 eV too narrow. We have tested no fluoride, whose gap may be several eV too narrow.", "r²SCAN+U can choose the wrong magnetic order, or give one to a crystal that really has none."], "caution": "The crystal's structure or ground state is in some doubt; see the notes after the results.", "structure": {"cell": {"a": 5.7, "c": 9.238}, "sites": [["K", "2a", 0, 0, 0], ["K", "2b", "1/3", "2/3", 0.2272], ["Cr", "2b", "1/3", "2/3", 0.8424], ["F", "6c", 0.1785, 0.8215, 0.7343], ["F", "6c", 0.4827, 0.5173, 0.9596]], "relaxed_in": "r²SCAN+U (U = 1 eV on Cr)", "starting_structure": "a calculated one from the Open Quantum Materials Database"}, "values": {"filled_shells": {"K 3p": {"electrons_per_atom": 6.0, "centre_eV": -10.6, "lower_mark_eV": -10.7, "upper_mark_eV": -10.5}, "Cr 3d": {"electrons_per_atom": 3.7, "centre_eV": -3.3, "lower_mark_eV": -4.9, "upper_mark_eV": -0.1}, "F 2p": {"electrons_per_atom": 5.6, "centre_eV": -2.91, "lower_mark_eV": -4.5, "upper_mark_eV": -1.7}}, "shares_within_0.3_eV_of_the_valence_band_top_percent": {"Cr 3d": 55, "F 2p": 41, "the rest": 5}, "shares_within_0.3_eV_of_the_conduction_band_bottom_percent": {"Cr 3d": 70, "F 2p": 26, "the rest": 5}, "shares_of_the_highest_filled_state_percent": {"Cr 3d": 54, "F 2p": 43, "the rest": 3}, "shares_of_the_lowest_empty_state_percent": {"Cr 3d": 70, "F 2p": 25, "the rest": 5}, "other_spins_edge_below_the_valence_band_top_eV": 1.54, "other_spins_edge_above_the_conduction_band_bottom_eV": 1.47, "top_and_bottom_have_opposite_spins": false}, "ground_state": {"method": "r²SCAN+U", "program": "our DFT code", "energy_above_hull_meV_per_atom": 6, "magnetic_order": "ferromagnetic", "kind_of_order_is_decided_in_this_method": false}, "notes_on_the_results": {"notes": ["The highest energy at which K 3p holds most of the states is −10.48 eV, and the next band begins 5.40 eV above that.", "The remaining notes are on the crystal's structure and ground state.", "The crystal lies 6 meV per atom above another structure of this formula, one from OQMD in space group P-3m1.", "The magnetic order is undecided, since the lowest states are too close to rank with confidence.", "The electrons with a U may settle in several states, and this is the lowest that a search found in this cell."]}, "run_times": {"this_property": ["Our DFT code, r²SCAN+U single point with density of states (18 atoms, 75 k-points, 726-point k-mesh for the density of states, spin-polarised): 59 s on 16 vCPUs (Intel Xeon)."]}}